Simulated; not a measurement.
{"formula": "C5H6N4", "space_group": "P-1", "property": "spin–orbit splittings at the band edges", "method": {"name": "r²SCAN with spin–orbit coupling", "program": "dft", "known_error": "In our tests on 11 semiconductors with no atom heavier than tellurium, r²SCAN's split-off energies were typically 5% under the measured ones (in Carrier and Wei, arXiv:cond-mat/0403409), while its gaps are usually too narrow, and its spin splittings have had only one test against measurement (Sakano et al., arXiv:1205.3005)."}, "notes": ["The bands, and so the gap, were made self-consistent with spin–orbit coupling, with no atom moved.", "The crystal has an inversion, which with time reversal keeps every level twofold, so no band's spins are split.", "Coordinates of k are in the reciprocal axes of the conventional cell.", "The remaining notes are on the crystal's structure and ground state.", "In a crystal of molecules, the gap in r²SCAN+rVV10 was typically 35 to 45% narrower than by G₀W₀ in our tests."], "values": {"r²SCAN_gap_without_the_coupling_eV": 3.07, "r²SCAN_gap_with_the_coupling_eV": 3.07, "valence_top_at": "zone-boundary point k = (0.5, 0, 0)", "conduction_bottom_at": "zone-boundary point k = (0.5, 0, 0)", "valence_spin_splitting_meV": 0, "valence_spin_splitting_coefficient_α_eV_Å": 0, "conduction_spin_splitting_meV": 0, "conduction_spin_splitting_coefficient_α_eV_Å": 0}, "structure": {"cell": {"a": 5.395, "b": 6.936, "c": 7.563, "alpha": 86.26, "beta": 73.18, "gamma": 81.88}, "sites": [["C", "2i", -0.0024, 0.3385, 0.2456], ["C", "2i", 0.0129, 0.7292, 0.5598], ["C", "2i", 0.0189, 0.8333, 0.2139], ["C", "2i", 0.2036, 0.1256, 0.6397], ["C", "2i", 0.2398, 0.7406, 0.2565], ["H", "2i", 0.0186, 0.8681, 0.0726], ["H", "2i", 0.2318, 0.5046, 0.9], ["H", "2i", 0.3608, 0.2659, 0.1691], ["H", "2i", 0.3829, 0.0477, 0.6603], ["H", "2i", 0.3863, 0.5605, 0.6684], ["H", "2i", 0.423, 0.7084, 0.1498], ["N", "2i", 0.2076, 0.177, 0.4658], ["N", "2i", 0.2149, 0.3275, 0.1149], ["N", "2i", 0.233, 0.5876, 0.7821], ["N", "2i", 0.2384, 0.6868, 0.4297]], "relaxed_in": "r²SCAN+rVV10", "starting_structure": "a measured one from the Crystallography Open Database"}, "ground_state": {"method": "r²SCAN+rVV10", "program": "dft", "energy_above_hull_meV_per_atom": 177, "magnetic_order": "none"}, "notes_on_the_results": {"notes": ["Without the coupling, neither edge is a threefold level that lies clear of the other bands, so no split-off energy is given.", "The remaining notes are on the crystal's structure and ground state.", "Its volume ends 8% smaller than in the measured structure from which it began. The calculation leaves out thermal and zero-point expansion."]}, "run_times": {"this_property": ["r²SCAN single point, 2 runs (30 atoms): 6 s (40 k-points) and 9 s (168 k-points) on 16 vCPUs (AMD EPYC).", "r²SCAN single point with band energies, 3 runs (30 atoms, 40 k-points): from 5 s (bands at 38 k-points) to 10 s (bands at 156 k-points) on 16 vCPUs (AMD EPYC), summing to 20 s.", "r²SCAN+SOC single point with band energies (30 atoms, 40 k-points, with a search for the band edges over many further k-points): 8 s on 16 vCPUs (AMD EPYC).", "Together these used 11 vCPU-minutes."]}}